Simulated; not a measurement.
{"formula": "Li3Ca2US6", "space_group": "C2/m", "property": "refractive index and optical absorption", "method": {"name": "r²SCAN by independent particles, moved to HSE06's gap, without excitons, local fields, phonons or spin–orbit coupling", "program": "dft", "known_error": "We have no test on magnets, and in our tests on 54 other crystals with direct gaps over 1.2 eV, it missed the refractive index measured below the gap by 3% on average."}, "notes": ["In a magnet one shift for all transitions is crude, and those within an ion's own shell, which colour many such crystals, are missing. With uranium, spin–orbit coupling could lower the edge by anything from almost nothing to about 1.2 eV, and no value from this spectrum is corrected for that. If p, d or f levels of uranium form a band edge, spin–orbit coupling mixes them, which can brighten a weak or forbidden transition, though not one that parity forbids, and can shrink the spread between polarisations. r²SCAN misplaces the f levels of uranium, so the transitions from or to them are unreliable.", "Spin–orbit coupling, which is left out, splits a partly filled f shell, and may change the gap and this spectrum markedly.", "The onsets share the error of HSE06's gap. We have no test on such magnets, and in our tests on four magnetic dioxides of actinides HSE06 missed the measured gap by 0.3 eV on average.", "The remaining notes are on the crystal's structure and ground state.", "A partly filled 5f shell has several states in r²SCAN, and a calculation can end in one that is up to 0.1 eV per atom above the lowest, with another gap and another ranking of the magnetic orders.", "The ground state's moments on uranium are the spins alone, without the orbital moments that spin–orbit coupling brings. The real moments on uranium, and their order, may be quite different, or they may vanish.", "r²SCAN puts the filled 5f levels of uranium too high and the empty ones too low, so the real gap may be much wider than r²SCAN's.", "With spin–orbit coupling a gap in r²SCAN is usually too narrow, so it needn't be nearer the real one than the gap without.", "r²SCAN can choose the wrong magnetic order, or give one to a crystal that really has none."], "caution": "Some of these results are doubtful; see the notes after them.", "structure": {"cell": {"a": 6.814, "b": 11.907, "c": 6.536, "beta": 109.8}, "sites": [["Li", "2a", 0, 0, 0], ["Li", "4g", 0, 0.3507, 0], ["Ca", "4h", 0, 0.1683, 0.5], ["U", "2d", 0, 0.5, 0.5], ["S", "4i", 0.2636, 0, 0.7444], ["S", "8j", 0.2367, 0.3444, 0.7511]], "relaxed_in": "r²SCAN", "starting_structure": "a calculated one from the Alexandria database"}, "values": {"refractive_index_at_long_wavelengths": 2.22, "electronic_permittivity": 4.92, "refractive_index_at_589_nm": 2.32, "refractive_index_at_589_nm_by_polarisation": {"perpendicular to the ab plane": 2.3, "along a": 2.33, "along b": 2.33}, "birefringence_at_long_wavelengths": 0.032, "birefringence_at_589_nm": 0.035, "abbe_number": 15, "onset_of_direct_absorption_at_1_per_μm_eV": 3.64, "onset_above_band_gap_eV": 0.68, "onset_of_direct_absorption_at_10_per_μm_eV": 3.8, "direct_absorption_at_589_nm_per_μm": 0, "efficiency_of_an_ideal_solar_cell_0.5_μm_thick_by_direct_absorption_percent": 2.0}, "ground_state": {"method": "r²SCAN", "program": "dft", "energy_above_hull_meV_per_atom": 0, "magnetic_order": "antiferromagnetic"}, "notes_on_the_results": {"notes": ["Every transition is moved up by 1.43 eV, which makes the least direct gap 2.97 eV, as in HSE06. That is also its band gap.", "The transition across r²SCAN's least direct gap is forbidden or nearly so: its Kane energy 2|p|²/m is under 0.01 eV. The first transition at that point whose mean Kane energy is 1 eV or more lies 2.23 eV higher.", "Direct absorption that is under 1 per μm, but can still matter in a thick piece, begins at the least direct gap of 2.97 eV.", "Some polarisation reaches 1 per μm at 3.01 eV, but from 3.13 to 3.62 eV none does, and only at 3.67 eV do they all. The first polarisation lies along a and the last perpendicular to the bc plane, 21° apart. In between, the strongest absorption falls back to 0.00 per μm, at 3.56 eV.", "Up to 10 eV, the mean ε₂, smoothed by 0.1 eV, has peaks of 4.5 at 4.3 eV, 5.1 at 6.7 eV and 7.4 at 8.8 eV.", "Sunlight (AM1.5G) offers 2.0 mA/cm² above the band gap of 2.97 eV, of which a film 500 nm thick on a mirror, with no reflection at its front, absorbs 0.8. With only the radiative loss of a perfect absorber with that gap, a film's efficiency would be 2.0%.", "A weaker band lies below the main absorption, and the onset at 1 per μm may be either's."]}, "run_times": {"this_property": ["HSE06 single point with band energies, 2 runs (24 atoms, 18 k-points, bands at 6 k-points, spin-polarised): 5.4 to 14 min each on 16 vCPUs.", "PBEsol+U single point, 2 runs (24 atoms, 9 k-points, spin-polarised): 25 to 44 s each on 4 vCPUs (Intel Xeon).", "PBEsol+U search for the lowest filling of the orbitals (24 atoms, 9 k-points, spin-polarised, light settings): 17 s on 4 vCPUs (Intel Xeon).", "r²SCAN single point with independent-particle optics, 2 runs (24 atoms, 96 k-points, spin-polarised): 27 s (1 k-point for the optics, 83 empty bands) and 23 min (139 empty bands, k·p interpolation between the k-points) on 16 vCPUs.", "Together these used 12 vCPU-hours."]}}